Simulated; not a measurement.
{"formula": "Sr2YSbO6", "space_group": "P2_1/c", "property": "a calculation that gave no result", "of": {"calculation": "the study of a defect in HSE06", "settings": {"put": "Er", "on": "Y"}}, "method": {"name": "the study of a defect in HSE06, for the crystal as relaxed in r²SCAN", "program": "VASP 6.6.1"}, "notes": ["The remaining notes are on the crystal's structure and ground state.", "The gap in r²SCAN is typically 20 to 30% too narrow, by our tests."], "caution": "The crystal's structure or ground state is in some doubt; see the notes after the results.", "structure": {"cell": {"a": 5.814, "b": 5.865, "c": 10.07, "beta": 125.03}, "sites": [["Sr", "4e", 0.2583, 0.0328, 0.7505], ["Y", "2a", 0, 0, 0], ["Sb", "2d", 0.5, 0, 0.5], ["O", "4e", 0.1893, 0.0201, 0.2651], ["O", "4e", 0.2683, 0.7008, 0.039], ["O", "4e", 0.3438, 0.228, 0.0414]], "relaxed_in": "r²SCAN", "starting_structure": "a calculated one from the Materials Project"}, "ground_state": {"method": "r²SCAN", "program": "our DFT code", "energy_above_hull_meV_per_atom": 0, "magnetic_order": "none"}, "notes_on_the_results": {"notes": ["Not enough of the hybrid's runs finished soundly to give an energy.", "The remaining notes are on the crystal's structure and ground state.", "Learned potentials relaxed some other structures of this formula and put them higher, and DFT didn't calculate them, so one may still be lower."]}, "run_times": {"this_calculation": ["Our DFT code, r²SCAN single point (20 atoms, 36 k-points): 12 s on 4 vCPUs (AMD EPYC).", "Our DFT code, HSE06 single point with band energies (20 atoms, 24 k-points, bands at 4 k-points): 97 s on 16 vCPUs (AMD EPYC).", "Our DFT code, r²SCAN single point with band energies (20 atoms, 64 k-points, bands at 4 k-points): 16 s on 4 vCPUs (AMD EPYC).", "Our DFT code, r²SCAN DFPT Γ-point phonons, permittivity and Born charges with their ground state (20 atoms, 36 k-points, further k-points of its own for the field's response): 40 s on 16 vCPUs (AMD EPYC).", "pydefect, finite-size charge corrections, 26 runs: 2 to 4 s each on 4 vCPUs, summing to 76 s."]}}